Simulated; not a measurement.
{"formula": "PrBO3", "space_group": "Pnma", "property": "lattice thermal conductivity", "of": {"temperature_K": 300}, "method": {"name": "the phonons' Boltzmann equation with three-phonon, four-phonon and isotope scattering, and wave-like tunnelling between branches, on forces from r²SCAN", "program": "Our DFT code, phono3py 4.13 and FourPhonon 1.3, with our own scripts for the force constants", "known_error": "In our test of r²SCAN near 300 K on 44 crystals that are bonded in three dimensions, it lay typically 13% above single crystals' measured values and 50% above polycrystals', and one in ten was off by a factor of 2."}, "notes": ["The crystal is taken as perfectly ordered, and any mixing of its elements on one kind of site, as in a solid solution, would usually lower the conductivity, and greatly if their masses differ widely.", "The conductivity is a mean over directions, for the perfect lattice as it is at 0 K, whether or not that survives to this temperature.", "The force constants were fitted to the forces in 70 randomly displaced supercells, with Born charges found by perturbation theory in our DFT code with r²SCAN.", "The strongest bonds set the cubic forces' share, which says little of a loosely held atom.", "The carriers' medians are weighted by the heat that each mode carries, and that of the free path needn't be the product of the other two. These medians follow whichever modes still carry the heat, so more scattering can raise them.", "Branches are counted from the lowest at each wavevector.", "The phonons' mesh has 315 wavevectors, and a listed mode's share of the heat is that of all its equivalent wavevectors together. The modes nearest Γ also stand for the longer waves that the mesh misses, so their shares, and those of the lowest frequencies, depend on the mesh.", "Tunnelling between branches is in the conductivity, and is left out of the shares of the heat and of the medians.", "The 4f levels of Pr, which scatter phonons and hold heat in a real crystal, are left out.", "An element's sites are numbered in the order in which the structure lists them.", "Wavevectors q are in the reciprocal axes of the conventional cell.", "Our tests of these vibrations against measurement had no crystal with a partly filled 4f shell in the core.", "The remaining notes are on the crystal's structure and ground state.", "Pr is calculated as trivalent, with its 4f electrons held in the core, so their moment and levels are left out. Its PAW file is pslibrary's, regenerated with an added f projector that was set by agreement with VASP.", "Pr's filled 4f level can really lie above the anions' bands, and narrow the gap greatly.", "The gap in r²SCAN is usually too narrow, unless a real 4f level lies inside it."], "caution": "The crystal's structure or ground state is in some doubt; see the notes after the results.", "structure": {"cell": {"a": 5.799, "b": 5.074, "c": 8.178}, "sites": [["Pr", "4c", 0.2428, 0.25, 0.0846], ["B", "4c", 0.0837, 0.25, 0.7384], ["O", "4c", 0.0992, 0.25, 0.5717], ["O", "8d", 0.0878, 0.0167, 0.8234]], "relaxed_in": "r²SCAN", "starting_structure": "a calculated one from the Materials Project"}, "values": {"conductivity_W_per_m_K": 4.2, "conductivity_by_axis_W_per_m_K": {"a": 4.2, "b": 4.1, "c": 4.3}, "isotopically_pure_conductivity_W_per_m_K": 4.6, "conductivity_in_100_nm_grains_W_per_m_K": 3.2, "conductivity_by_axis_within_one_100_nm_grain_W_per_m_K": {"a": 2.9, "b": 3.4, "c": 3.3}, "frequency_below_which_heat_is_carried_in_100_nm_grains_cm-1": {"50%": 80, "90%": 246}, "percent_of_heat_by_the_lowest_three_branches_in_100_nm_grains": 57, "lattice_thermal_diffusivity_mm2_per_s": 1.8, "isochoric_heat_capacity_MJ_per_m3_K": 2.29, "heat_carriers": {"median_free_path_nm": 19, "median_speed_km_per_s": 3.0, "median_lifetime_ps": 5.8, "percent_of_heat_capacity_that_carries_half_the_heat": 1.1}, "frequency_below_which_heat_is_carried_cm-1": {"50%": 68, "90%": 230}, "percent_of_heat_by_frequency_cm-1": {"0 to 50": 35, "50 to 100": 34, "100 to 150": 13, "150 to 200": 5, "200 to 250": 6, "250 to 300": 4, "over 300": 3}, "percent_of_heat_by_branch": {"1": 23, "2": 21, "3": 23, "4": 2, "5": 4, "6": 1, "7 to 60": 26}, "modes_that_carry_the_most_heat": [{"branch": 3, "at": "q = (1/7, 0, 0)", "equivalent_wavevectors": 2, "frequency_cm-1": 42, "speed_km_per_s": 5.0, "lifetime_ps": 45, "percent_of_heat": 6.2}, {"branch": 3, "at": "q = (0, 0, 1/5)", "equivalent_wavevectors": 2, "frequency_cm-1": 47, "speed_km_per_s": 5.7, "lifetime_ps": 16, "percent_of_heat": 2.8}, {"branch": 3, "at": "q = (1/7, 0, 1/5)", "equivalent_wavevectors": 4, "frequency_cm-1": 68, "speed_km_per_s": 5.5, "lifetime_ps": 8.6, "percent_of_heat": 2.3}, {"branch": 1, "at": "q = (1/7, 1/9, 0)", "equivalent_wavevectors": 4, "frequency_cm-1": 36, "speed_km_per_s": 3.1, "lifetime_ps": 26, "percent_of_heat": 2.3}, {"branch": 2, "at": "q = (0, 1/9, 0)", "equivalent_wavevectors": 2, "frequency_cm-1": 26, "speed_km_per_s": 3.6, "lifetime_ps": 36, "percent_of_heat": 2.1}, {"branch": 3, "at": "q = (1/7, 1/9, 1/5)", "equivalent_wavevectors": 8, "frequency_cm-1": 80, "speed_km_per_s": 5.3, "lifetime_ps": 4.7, "percent_of_heat": 2.1}, {"branch": 1, "at": "q = (1/7, 0, 1/5)", "equivalent_wavevectors": 4, "frequency_cm-1": 29, "speed_km_per_s": 2.5, "lifetime_ps": 36, "percent_of_heat": 2.0}, {"branch": 3, "at": "q = (0, 1/9, 1/5)", "equivalent_wavevectors": 4, "frequency_cm-1": 69, "speed_km_per_s": 6.1, "lifetime_ps": 6.0, "percent_of_heat": 2.0}], "heat_capacity_weighted_anharmonic_linewidth_percent_of_frequency": 2.5, "cubic_forces_at_classical_thermal_displacements_percent_of_harmonic": 14, "four_phonon_percent_of_heat_carrying_phonons_scattering": 6, "tunnelling_percent_of_conductivity": 8}, "ground_state": {"method": "r²SCAN", "program": "our DFT code", "energy_above_hull_meV_per_atom": 0, "magnetic_order_without_4f_moments": "none"}, "notes_on_the_results": {"notes": ["The conductivity would be 7% higher without four-phonon scattering, and 1% lower in the relaxation-time approximation.", "Our own correction for the longest sound waves, which phono3py's mesh samples poorly, gives 15% of the conductivity.", "The grains' walls are taken to scatter every phonon. The conductivity in grains includes 0.33 W/(m K) of tunnelling, which was calculated again with the walls' scattering added to the modes' widths. The values by axis within one grain include tunnelling.", "Tunnelling isn't calculated again for the mean values without four-phonon scattering and with one isotope of each element, but is held at 0.32 W/(m K).", "By the fitted force constants, the lowest optical mode at Γ is 107 cm⁻¹, moving the atoms mostly along b, with 99% of its kinetic energy on Pr; and the lowest mode of the waves that double the cell, at q = (0, 0, 1/2), is 68 cm⁻¹, moving the atoms mostly along b, with 78% of its kinetic energy on Pr and 18% on O (13% on O2). A mode can be low because its atoms are heavy, so these shares needn't show which atom is held most loosely.", "A separate calculation of its harmonic spectrum, by frozen waves, found no imaginary mode at its own wavevectors.", "The remaining notes are on the crystal's structure and ground state.", "Only estimates put some other structures of this formula higher, so one may still be lower. They rest on stored DFT results in VASP's r²SCAN, shifted by a fit to the scale of our DFT code's r²SCAN. Only the shift depends on structures that a learned potential relaxed."]}, "run_times": {"this_property": ["Drawing of randomly displaced supercells: 2 s on 4 vCPUs (AMD EPYC).", "Our DFT code, r²SCAN single point, 68 runs: from 9 s (80 atoms, 4 k-points) to 31 s (100 atoms, 2×2×2 k-mesh) on 16 vCPUs, summing to 18 min.", "Our DFT code, r²SCAN single point, 6 runs (60 atoms, 6 k-points): 23 to 30 s each on 4 vCPUs (AMD EPYC), summing to 2.7 min.", "Our DFT code, r²SCAN DFPT permittivity and Born charges with their ground state (20 atoms, 36 k-points, 144-point k-mesh for the field's response in a reduced basis): 95 s on 16 vCPUs (AMD EPYC).", "phono3py and FourPhonon, phonon Boltzmann transport with three-phonon scattering and randomly sampled four-phonon processes, after a fit of force constants to given forces (20 atoms, 315 three-phonon q-points): 7.1 min on 16 vCPUs (Intel Xeon).", "Together these used 7.2 vCPU-hours."]}}